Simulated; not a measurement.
{"formula": "Ba2Ag7Zn2", "space_group": "C2/m", "property": "optical response and colour of a metal", "method": {"name": "r²SCAN", "program": "dft", "known_error": "In our tests on 21 metals, its reflectance near 633 nm missed the measured one by 4 percentage points in the median, but by 19 to 28 in copper, TiN and AuAl₂, and in an earlier test by 38 in VN."}, "notes": ["The spectrum is that of independent particles, without local fields or spin–orbit coupling. The free electrons' damping isn't calculated, but taken as 0.1 eV. The transitions between bands are smeared by 0.1 eV, and their lifetimes, which would smooth peaks and dips, are left out.", "A reflectance is a flat surface's at normal incidence, and the colour is that of its mirror reflection in daylight. They and ε are means over polarisations. The film is free-standing and has that mean ε, and the sunlight is AM1.5G. The sphere is far smaller than the wavelength, and a value for a range is a mean over photon energy.", "r²SCAN puts the filled d bands of Ag too high, so any transitions from them begin too low, in a true metal by some tenths of an eV.", "The lowest plasmon is taken as the first energy at which ε₁ rises through zero with an ε₂ under 2, or under 5 if that zero is sharp. The strongest peak of energy loss can lie far higher."], "values": {"unscreened_plasma_energy_of_free_electrons_eV": 4.01, "least_unscreened_plasma_energy_over_polarisations_eV": 2.16, "polarisation_of_plasmon_and_onset": "in the direction in which the crystal conducts best", "lowest_plasmon_eV": 7.42, "interband_onset_eV": null, "reflectance_percent": {"450 nm": 61, "550 nm": 67, "633 nm": 73, "650 nm": 74}, "permittivity_at_633_nm": {"ε1": -11, "ε2": 7.6}, "interband_ε2": {"0.5 eV": 104, "0.75 eV": 63, "1 eV": 34, "1.25 eV": 23, "1.5 eV": 15, "2 eV": 7.2, "3 eV": 4.5, "5 eV": 4.2}, "plasmonic_quality_−ε1/ε2_at_633_nm": 1.4, "colour_CIELAB": {"L*": 86, "a*": 0, "b*": 7, "C*": 7}, "sunlight_absorbed_by_an_opaque_piece_percent": 28, "daylight_through_a_10_nm_film_percent": 46, "width_of_hyperbolic_range_eV": 0.0, "absorption_of_a_small_sphere_in_water_um2_per_um3": {"400 to 700 nm": 38, "700 to 1350 nm": 4.0}, "mean_interband_ε2_from_800_to_2500_nm": 43}, "structure": {"cell": {"a": 11.704, "b": 8.906, "c": 5.636, "beta": 115.96}, "sites": [["Ba", "4g", 0, 0.2658, 0], ["Ag", "2c", 0, 0, 0.5], ["Ag", "4i", 0.2334, 0, 0.9896], ["Ag", "8j", 0.1819, 0.2548, 0.6648], ["Zn", "4i", 0.2272, 0, 0.4708]], "relaxed_in": "r²SCAN", "starting_structure": "a calculated one from the Alexandria database"}, "ground_state": {"method": "r²SCAN", "program": "dft", "energy_above_hull_meV_per_atom": 83, "magnetic_order": "none"}, "notes_on_the_results": {"notes": ["The free electrons' plasma energy is 4.01 eV (5.1 along b, 4.2 at 6° from c and 2.2 nearly perpendicular to the bc plane). The plasmon is given for light polarised in the direction in which the crystal conducts best. That polarisation's ε₁ first rises through zero at 4.17 eV, but with an ε₂ of 2.9 that is too damped to count as a plasmon. With such a loss a zero counts only if its width is under a fifth of its energy, and this one's width is 3.74 eV. The lowest zero that is sharp, or has little loss, is the plasmon at 7.42 eV.", "Up to 8 eV, the mean ε₂ of the transitions between bands has a local peak of 4.5 at 4.8 eV. For light polarised in the direction in which the crystal conducts best, the ε₂ of the transitions between bands is already over 1 at 0.3 eV, the lowest energy that is looked at, so no onset is given. A clear window, in which it stays under 1 just above the plasmon, is looked for only where the plasmon lies under 5 eV.", "At 633 nm, by axis, ε is −16 + 4.0i along b, −12 + 7.5i at 5° from c and −4.2 + 11i nearly perpendicular to the bc plane. Depending on the polarisation, the reflectance runs from 53 to 89%, a contrast of 35 points by the unrounded values.", "Between 0.5 and 5 eV, a small sphere of it in water absorbs with its most prominent peak at 3.32 eV, where its cross-section for each volume is 96 μm² per μm³ and ε is −2.9 + 2.4i for the polarisation that absorbs most. The sphere's plasmon needs ε₁ near −3.5 and a small ε₂.", "From 4.68 eV to 5.26 eV, ε₁ is negative for one polarisation and positive for another, and that is the widest of several such stretches. But to count as hyperbolic it has to be larger in size than ε₂ in both, and no such range is 0.05 eV wide. Within that stretch it comes nearest at 4.91 eV, where ε is −0.67 + 4.5i at 12° from c and 0.69 + 4.7i at 14° from a."]}, "run_times": {"this_property": ["r²SCAN single point with independent-particle optics (11 atoms, 256 k-points, 175 bands, k·p interpolation between the k-points): 81 s on 16 vCPUs (Intel Xeon)."]}}